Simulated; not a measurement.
{"series": "Ions by the loss of Cl from M(tBu)Cl3, in the gas", "what_changes": "the central atom, M", "about": "These values are gathered from the members' own records, and the series may have further members that aren't given here. A pair of members is compared in the methods that have both. The methods disagree on it if two put it in opposite orders, each by more than any stated margin, and it's otherwise too close to tell if one is within that margin. Signs are counted likewise. A percentage is null where the mean size is within the margin. Agreement between methods doesn't show that they're right.", "quantities": [{"quantity": "the threshold at 0 K of dissociative attachment, with the electron on what is lost, in eV", "methods_and_checks": ["A threshold is the least energy that an electron has to bring for the parts at rest, with no barrier or resonance calculated, and a negative one means that the step gives out energy. Single points in PySCF, in a triple-zeta basis with diffuse functions (quadruple zeta for CCSD(T)), on ωB97X-D3(BJ) structures, with a shared spin–orbit shift and, unless the value is vertical, zero-point energy. A member may never have been made. Each ion has the lowest form that any start reached. Other isomers weren't searched for, and may lie lower. Thresholds of attachment aren't checked against measurements."], "members": [{"member": "e⁻ + Ti(tBu)Cl3 → Ti(tBu)Cl2 + Cl⁻", "note": "Ti(tBu)Cl2 has 1 further Ti–H contact at a bonding distance (2.19 Å).", "ωB97M-V": 0.56, "PBE0-D3(BJ)": 0.72, "r²SCAN-D4": 1.0, "B2GP-PLYP-D3(BJ)": 0.99}, {"member": "e⁻ + Zr(tBu)Cl3 → Zr(tBu)Cl2 + Cl⁻", "note": "Zr(tBu)Cl2 has 2 further Zr–H contacts at a bonding distance (2.34, 2.35 Å).", "ωB97M-V": 1.46, "PBE0-D3(BJ)": 1.49, "r²SCAN-D4": 1.49, "B2GP-PLYP-D3(BJ)": 1.63}, {"member": "e⁻ + Hf(tBu)Cl3 → Hf(tBu)Cl2 + Cl⁻", "ωB97M-V": 1.85, "PBE0-D3(BJ)": 1.82, "r²SCAN-D4": 1.81, "B2GP-PLYP-D3(BJ)": 1.97}, {"member": "e⁻ + V(tBu)Cl3 → V(tBu)Cl2 + Cl⁻", "note": "V(tBu)Cl3 has 1 further V–C contact at a bonding distance (2.40 Å) and 1 further V–H contact at a bonding distance (2.08 Å). V(tBu)Cl2 has 1 further V–C contact at a bonding distance (2.34 Å) and 1 further V–H contact at a bonding distance (1.95 Å). In the reference determinant of B2GP-PLYP-D3(BJ), V(tBu)Cl3 is a mixture of spins (⟨S²⟩ is 1.13, against 0.75 for a pure doublet), which makes B2GP-PLYP-D3(BJ) less sure. In the reference determinant of B2GP-PLYP-D3(BJ), V(tBu)Cl2 is a mixture of spins (⟨S²⟩ is 2.18, against 2.00 for a pure triplet), which makes B2GP-PLYP-D3(BJ) less sure.", "ωB97M-V": -0.26, "PBE0-D3(BJ)": -0.09, "r²SCAN-D4": 0.2, "B2GP-PLYP-D3(BJ)": -0.21}, {"member": "e⁻ + Si(tBu)Cl3 → Si(tBu)Cl2 + Cl⁻", "ωB97M-V": 1.3, "PBE0-D3(BJ)": 1.16, "r²SCAN-D4": 1.1, "B2GP-PLYP-D3(BJ)": 1.23, "CCSD(T)": 1.28}, {"member": "e⁻ + Ge(tBu)Cl3 → Ge(tBu)Cl2 + Cl⁻", "ωB97M-V": 0.42, "PBE0-D3(BJ)": 0.42, "r²SCAN-D4": 0.34, "B2GP-PLYP-D3(BJ)": 0.48}], "agreement": {"margin": 0.05, "all methods": {"on_each_member's_sign": {"agree": 5, "disagree": 1}, "on_each_pair's_order": {"agree": 15, "disagree": 0}}, "PBE0-D3(BJ) against ωB97M-V": {"on_each_member's_sign": {"agree": 6, "disagree": 0}, "on_each_pair's_order": {"agree": 15, "disagree": 0}, "mean_difference": 0.0317, "mean_absolute_difference_as_percent_of_the_mean_size": 9.1, "mean_absolute_difference_in_changes_between_members_as_percent_of_their_mean_size": 14.9}, "r²SCAN-D4 against ωB97M-V": {"on_each_member's_sign": {"agree": 5, "disagree": 1}, "on_each_pair's_order": {"agree": 15, "disagree": 0}, "mean_difference": 0.102, "mean_absolute_difference_as_percent_of_the_mean_size": 21.4, "mean_absolute_difference_in_changes_between_members_as_percent_of_their_mean_size": 34.2}, "B2GP-PLYP-D3(BJ) against ωB97M-V": {"on_each_member's_sign": {"agree": 6, "disagree": 0}, "on_each_pair's_order": {"agree": 15, "disagree": 0}, "mean_difference": 0.127, "mean_absolute_difference_as_percent_of_the_mean_size": 15.4, "mean_absolute_difference_in_changes_between_members_as_percent_of_their_mean_size": 20.3}}}, {"quantity": "the threshold at 0 K of dissociative ionisation, in eV", "methods_and_checks": ["A threshold is the least energy that an electron has to bring for the parts at rest, with no barrier or resonance calculated, and a negative one means that the step gives out energy. Single points in PySCF, in a triple-zeta basis with diffuse functions (quadruple zeta for CCSD(T)), on ωB97X-D3(BJ) structures, with a shared spin–orbit shift and, unless the value is vertical, zero-point energy. A member may never have been made. Each ion has the lowest form that any start reached. Other isomers weren't searched for, and may lie lower. The check that follows covers only the members that are marked as within it. On 16 measured thresholds of dissociative ionisation (of halomethanes, three hydrides and three carbonyls), ωB97M-V is off by a mean of 0.25 eV (2.1%), which passes the limit of 3% that was set beforehand, as do its trends."], "members": [{"member": "e⁻ + Ti(tBu)Cl3 → Ti(tBu)Cl2⁺ + Cl + 2 e⁻", "ωB97M-V": 11.36, "PBE0-D3(BJ)": 11.3, "r²SCAN-D4": 11.39, "B2GP-PLYP-D3(BJ)": 11.39}, {"member": "e⁻ + Zr(tBu)Cl3 → Zr(tBu)Cl2⁺ + Cl + 2 e⁻", "ωB97M-V": 11.61, "PBE0-D3(BJ)": 11.55, "r²SCAN-D4": 11.6, "B2GP-PLYP-D3(BJ)": 11.63}, {"member": "e⁻ + Hf(tBu)Cl3 → Hf(tBu)Cl2⁺ + Cl + 2 e⁻", "ωB97M-V": 11.92, "PBE0-D3(BJ)": 11.82, "r²SCAN-D4": 11.89, "B2GP-PLYP-D3(BJ)": 11.91}, {"member": "e⁻ + V(tBu)Cl3 → V(tBu)Cl2⁺ + Cl + 2 e⁻", "note": "V(tBu)Cl3 has 1 further V–C contact at a bonding distance (2.40 Å) and 1 further V–H contact at a bonding distance (2.08 Å). In the reference determinant of B2GP-PLYP-D3(BJ), V(tBu)Cl3 is a mixture of spins (⟨S²⟩ is 1.13, against 0.75 for a pure doublet), which makes B2GP-PLYP-D3(BJ) less sure. In the reference determinant of B2GP-PLYP-D3(BJ), V(tBu)Cl2⁺ is a mixture of spins (⟨S²⟩ is 1.21, against 0.75 for a pure doublet), which makes B2GP-PLYP-D3(BJ) less sure.", "ωB97M-V": 11.25, "PBE0-D3(BJ)": 11.22, "r²SCAN-D4": 11.3, "B2GP-PLYP-D3(BJ)": 11.3}, {"member": "e⁻ + Si(tBu)Cl3 → Si(tBu)Cl2⁺ + Cl + 2 e⁻", "ωB97M-V": 11.79, "PBE0-D3(BJ)": 11.74, "r²SCAN-D4": 11.76, "B2GP-PLYP-D3(BJ)": 11.72, "CCSD(T)": 11.83}, {"member": "e⁻ + Ge(tBu)Cl3 → Ge(tBu)Cl2⁺ + Cl + 2 e⁻", "ωB97M-V": 11.36, "PBE0-D3(BJ)": 11.28, "r²SCAN-D4": 11.31, "B2GP-PLYP-D3(BJ)": 11.31}], "agreement": {"margin": 0.05, "all methods": {"on_each_member's_sign": {"agree": 6, "disagree": 0}, "on_each_pair's_order": {"agree": 13, "disagree": 0, "too_close_to_tell": 2}}, "PBE0-D3(BJ) against ωB97M-V": {"on_each_member's_sign": {"agree": 6, "disagree": 0}, "on_each_pair's_order": {"agree": 14, "disagree": 0, "too_close_to_tell": 1}, "mean_difference": -0.0633, "mean_absolute_difference_as_percent_of_the_mean_size": 0.5, "mean_absolute_difference_in_changes_between_members_as_percent_of_their_mean_size": 9.0}, "r²SCAN-D4 against ωB97M-V": {"on_each_member's_sign": {"agree": 6, "disagree": 0}, "on_each_pair's_order": {"agree": 13, "disagree": 0, "too_close_to_tell": 2}, "mean_difference": -0.00667, "mean_absolute_difference_as_percent_of_the_mean_size": 0.3, "mean_absolute_difference_in_changes_between_members_as_percent_of_their_mean_size": 14.3}, "B2GP-PLYP-D3(BJ) against ωB97M-V": {"on_each_member's_sign": {"agree": 6, "disagree": 0}, "on_each_pair's_order": {"agree": 13, "disagree": 0, "too_close_to_tell": 2}, "mean_difference": -0.005, "mean_absolute_difference_as_percent_of_the_mean_size": 0.3, "mean_absolute_difference_in_changes_between_members_as_percent_of_their_mean_size": 17.8}}}, {"quantity": "the threshold at 0 K of dissociative attachment, with the electron on what remains, in eV", "methods_and_checks": ["A threshold is the least energy that an electron has to bring for the parts at rest, with no barrier or resonance calculated, and a negative one means that the step gives out energy. Single points in PySCF, in a triple-zeta basis with diffuse functions (quadruple zeta for CCSD(T)), on ωB97X-D3(BJ) structures, with a shared spin–orbit shift and, unless the value is vertical, zero-point energy. A member may never have been made. Each ion has the lowest form that any start reached. Other isomers weren't searched for, and may lie lower. Thresholds of attachment aren't checked against measurements."], "members": [{"member": "e⁻ + Ti(tBu)Cl3 → Ti(tBu)Cl2⁻ (rearranged) + Cl", "note": "Ti(tBu)Cl2⁻ has 1 stretched or broken Ti–H bond (3.21 Å). So this value isn't comparable with an intact ion's.", "ωB97M-V": 2.61, "PBE0-D3(BJ)": 2.81, "r²SCAN-D4": 3.22, "B2GP-PLYP-D3(BJ)": 3.09}, {"member": "e⁻ + Zr(tBu)Cl3 → Zr(tBu)Cl2⁻ (rearranged) + Cl", "note": "Zr(tBu)Cl2⁻ has 2 stretched or broken Zr–H bonds (3.24, 3.28 Å). So this value isn't comparable with an intact ion's. The methods disagree on the spin of Zr(tBu)Cl2⁻: the triplet is lower in PBE0-D3(BJ) and r²SCAN-D4, by up to 0.05 eV. The relaxed Zr(tBu)Cl2⁻ is taken as the singlet in every method. In ωB97M-V, Zr(tBu)Cl2⁻ is a mixture of spins (⟨S²⟩ is 0.40, against 0.00 for a pure singlet), and no energy is corrected for that.", "ωB97M-V": 4.16, "PBE0-D3(BJ)": 4.22, "r²SCAN-D4": 4.23, "B2GP-PLYP-D3(BJ)": 4.32}, {"member": "e⁻ + Hf(tBu)Cl3 → Hf(tBu)Cl2⁻ + Cl", "ωB97M-V": 4.47, "PBE0-D3(BJ)": 4.56, "r²SCAN-D4": 4.69, "B2GP-PLYP-D3(BJ)": 4.52}, {"member": "e⁻ + V(tBu)Cl3 → V(tBu)Cl2⁻ (rearranged) + Cl", "note": "V(tBu)Cl3 has 1 further V–C contact at a bonding distance (2.40 Å) and 1 further V–H contact at a bonding distance (2.08 Å). V(tBu)Cl2⁻ has 1 stretched or broken V–H bond (3.19 Å). So this value isn't comparable with an intact ion's. In the reference determinant of B2GP-PLYP-D3(BJ), V(tBu)Cl3 is a mixture of spins (⟨S²⟩ is 1.13, against 0.75 for a pure doublet), which makes B2GP-PLYP-D3(BJ) less sure.", "ωB97M-V": 1.25, "PBE0-D3(BJ)": 1.48, "r²SCAN-D4": 1.98, "B2GP-PLYP-D3(BJ)": 1.28}, {"member": "e⁻ + Si(tBu)Cl3 → Si(tBu)Cl2⁻ + Cl", "ωB97M-V": 2.54, "PBE0-D3(BJ)": 2.58, "r²SCAN-D4": 2.63, "B2GP-PLYP-D3(BJ)": 2.56, "CCSD(T)": 2.51}, {"member": "e⁻ + Ge(tBu)Cl3 → Ge(tBu)Cl2⁻ + Cl", "ωB97M-V": 1.13, "PBE0-D3(BJ)": 1.23, "r²SCAN-D4": 1.21, "B2GP-PLYP-D3(BJ)": 1.19}], "agreement": {"margin": 0.05, "all methods": {"on_each_member's_sign": {"agree": 6, "disagree": 0}, "on_each_pair's_order": {"agree": 15, "disagree": 0}}, "PBE0-D3(BJ) against ωB97M-V": {"on_each_member's_sign": {"agree": 6, "disagree": 0}, "on_each_pair's_order": {"agree": 15, "disagree": 0}, "mean_difference": 0.12, "mean_absolute_difference_as_percent_of_the_mean_size": 4.5, "mean_absolute_difference_in_changes_between_members_as_percent_of_their_mean_size": 5.4}, "r²SCAN-D4 against ωB97M-V": {"on_each_member's_sign": {"agree": 6, "disagree": 0}, "on_each_pair's_order": {"agree": 15, "disagree": 0}, "mean_difference": 0.3, "mean_absolute_difference_as_percent_of_the_mean_size": 11.1, "mean_absolute_difference_in_changes_between_members_as_percent_of_their_mean_size": 19.7}, "B2GP-PLYP-D3(BJ) against ωB97M-V": {"on_each_member's_sign": {"agree": 6, "disagree": 0}, "on_each_pair's_order": {"agree": 15, "disagree": 0}, "mean_difference": 0.133, "mean_absolute_difference_as_percent_of_the_mean_size": 5.0, "mean_absolute_difference_in_changes_between_members_as_percent_of_their_mean_size": 10.6}}}]}